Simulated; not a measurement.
{"formula": "SrCa5Sb4", "space_group": "C2/m", "property": "Bader charges", "method": {"name": "r²SCAN+rVV10, with Bader's analysis of the density", "program": "our DFT code", "known_error": "In our tests on over 100 crystals, our DFT code's and VASP's mean charges of an element differed by 0.01 e in the median, and by about 0.3 e at most, in perchlorates, where our DFT code's match a calculation with all the electrons."}, "notes": ["Sites are numbered by element in the order of the structure's list, and are given only where an element's atoms differ by 0.05 e or more.", "A Bader charge is not an oxidation state: in a salt it's usually smaller, and in an alloy it also counts how the atoms share the space.", "Our own script averages the atoms' charges, and gives any maximum of the density on a bond between two like atoms of a non-metal or metalloid to those atoms.", "The values leave out spin–orbit coupling.", "The remaining notes are on the crystal's structure and ground state.", "Without spin–orbit coupling, a narrow gap in r²SCAN+rVV10 of a compound of Sb, Te, Hg or Tl can be too wide as well as too narrow."], "structure": {"cell": {"a": 17.311, "b": 5.066, "c": 7.878, "beta": 94.4}, "sites": [["Sr", "2a", 0, 0, 0], ["Ca", "2c", 0, 0, 0.5], ["Ca", "4i", 0.3303, 0, 0.9979], ["Ca", "4i", 0.3425, 0, 0.5245], ["Sb", "4i", 0.19, 0, 0.2461], ["Sb", "4i", 0.4686, 0, 0.2588]], "relaxed_in": "r²SCAN+rVV10", "starting_structure": "a calculated one from the Alexandria database"}, "values": {"mean_charges_e": {"Sr": 1.38, "Ca": 1.39, "Sb": -2.08}, "charges_of_unlike_sites_e": {"Sb1": -2.14, "Sb2": -2.03}, "mean_basin_volumes_Å3": {"Sr": 21.5, "Ca": 16.9, "Sb": 59.7}}, "ground_state": {"method": "r²SCAN+rVV10", "program": "our DFT code", "energy_above_hull_meV_per_atom": 82, "magnetic_order": "none"}, "run_times": {"this_property": ["Our DFT code, r²SCAN+rVV10 single point with Bader charges (10 atoms, 128 k-points): 15 s on 16 vCPUs (AMD EPYC)."]}}